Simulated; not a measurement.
{"formula": "Na2GaF5", "space_group": "Cmcm", "property": "spin–orbit splittings at the band edges", "method": {"name": "r²SCAN with spin–orbit coupling", "program": "dft", "known_error": "In our tests on 11 semiconductors with no atom heavier than tellurium, r²SCAN's split-off energies were typically 5% under the measured ones (in Carrier and Wei, arXiv:cond-mat/0403409), while its gaps are usually too narrow, and its spin splittings have had only one test against measurement (Sakano et al., arXiv:1205.3005)."}, "notes": ["The bands, and so the gap, were made self-consistent with spin–orbit coupling, with no atom moved.", "The crystal has an inversion, which with time reversal keeps every level twofold, so no band's spins are split.", "The remaining notes are on the crystal's structure and ground state.", "The gap of a halide in r²SCAN is typically 25 to 35% too narrow, by our tests."], "values": {"r²SCAN_gap_without_the_coupling_eV": 6.64, "r²SCAN_gap_with_the_coupling_eV": 6.64, "valence_top_at": "Γ", "conduction_bottom_at": "Γ", "valence_spin_splitting_meV": 0, "valence_spin_splitting_coefficient_α_eV_Å": 0, "conduction_spin_splitting_meV": 0, "conduction_spin_splitting_coefficient_α_eV_Å": 0}, "structure": {"cell": {"a": 3.901, "b": 11.242, "c": 10.443}, "sites": [["Na", "8f", 0, 0.1394, 0.0664], ["Ga", "4c", 0, 0.8364, 0.25], ["F", "4c", 0, 0.3167, 0.25], ["F", "8f", 0, 0.0485, 0.6242], ["F", "8f", 0, 0.2787, 0.617]], "relaxed_in": "r²SCAN", "starting_structure": "a calculated one from the Alexandria database"}, "ground_state": {"method": "r²SCAN", "program": "dft", "energy_above_hull_meV_per_atom": 32, "magnetic_order": "none"}, "notes_on_the_results": {"notes": ["Without the coupling, neither edge is a threefold level that lies clear of the other bands, so no split-off energy is given."]}, "run_times": {"this_property": ["r²SCAN+SOC single point with band energies (16 atoms, 48 k-points, with a search for the band edges over many further k-points): 14 s on 16 vCPUs (Intel Xeon)."]}}